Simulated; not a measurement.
{"formula": "La6MoO12", "space_group": "R-3", "property": "point defect", "of": {"defect": "Cl on O's site", "site": ["O", "18f", 0.0403, 0.1754, 0.8939]}, "method": {"name": "r²SCAN supercell at one k-point, searched from several starting structures in PBEsol, corrected for its size, and set against HSE06's band edges", "program": "VASP 6.6.1, with our DFT code for the band edges and the permittivity, and pydefect 0.10.1 for the correction", "known_error": "Twenty donors' levels were 0.15 eV from measured ones on average, but the seven deeper than 0.1 eV were 0.4 off and the worst 1.4; formation energies were 0.5 eV off for Schottky and Frenkel pairs, nearly all in halides, and a like calculation of neutral oxygen vacancies was 0.8 eV off."}, "notes": ["Only the nearest neighbours are listed, so longer bonds may be left out.", "The remaining notes are on the crystal's structure and ground state.", "The gap in r²SCAN is typically 20 to 30% too narrow, by our tests."], "caution": "Some of these results are doubtful; see the notes after them.", "structure": {"cell": {"a": 10.294, "c": 9.939}, "sites": [["La", "18f", 0.0482, 0.2566, 0.6486], ["Mo", "3a", 0, 0, 0], ["O", "18f", 0.0375, 0.2277, 0.4046], ["O", "18f", 0.0403, 0.1754, 0.8939]], "relaxed_in": "r²SCAN", "starting_structure": "a calculated one from the Alexandria database"}, "values": {"stable_charges": null, "transition_levels": null, "formation_energy_with_fermi_level_at_valence_band_top_eV": null, "formation_energy_with_fermi_level_in_mid_gap_eV": null}, "ground_state": {"method": "r²SCAN", "program": "our DFT code", "energy_above_hull_meV_per_atom": 8, "magnetic_order": "none"}, "notes_on_the_results": {"notes": ["Charges from +1 to −1 were calculated, in a supercell of 57 atoms whose images lie 9.9 Å apart. There, at one mean-value k-point, away from Γ, VASP relaxed ten defect structures with PBEsol, and then, with r²SCAN, the best at each charge that the defect held. A relaxation stops, often at its first step in the second functional, once it is predicted to gain under 4 meV more in the first or 8 meV in the second, and that gain is counted. One that runs out of steps may have up to 50 meV left. The size correction (after Kumagai and Oba) uses a static permittivity of 22 to 36 by axis. Of two sites it is on the one that is lowest at a charge of +1, by 1.09 eV in PBEsol. Its other charges were started only there, and on another site its levels may differ.", "The band edges are HSE06's, by our DFT code, 3.7 eV apart. Aligned by the mean electrostatic potential, HSE06's valence-band top lies 0.66 eV below r²SCAN's, and its conduction-band bottom 0.29 eV above r²SCAN's, whose gap is 2.78 eV with the supercell's settings. Unless it is said below, a deep level stays put while those edges move, so its depth changes by that edge's shift.", "The defect's levels aren't settled, since at a charge of −1 a run didn't finish or didn't settle.", "The study goes on without counting those runs of the defect, so none of the numbers below is settled. That leaves no calculated state at a charge of −1, though one there may be stable. It may lie far lower, so any formation energy below may be far too high, and any charge beyond those that were calculated is a guess. As the Fermi level rises through the gap, the defect's charge goes from +1 to 0. (+1/0) lies 2.71 eV above the valence-band top and 1.01 eV below the conduction-band bottom: its electron traps itself on a single Mo (one with 1 Cl and 5 O neighbours). That comes from the closed shell's own orbital, counted from the band edge, which avoids the self-interaction that spreads such a carrier. This level moves with that edge, so HSE06's shift is no part of its depth. A missing state could only deepen the donor level.", "At a charge of +1, it has 1 Mo at 2.55 Å, 3 La at 2.74 to 2.95 Å and 4 O at 2.86 to 3.01 Å, where O had 1 Mo at 1.95 Å, 3 La at 2.57 to 2.76 Å and 4 O at 2.67 to 2.84 Å, and lies 0.3 Å off the site. At a charge of 0 the defect has the trapped electron. 70% of its orbital is on one Mo. The Mo's 5 bonds to O, of 1.80 to 1.93 Å, lengthen by between 0.02 and 0.09 Å, and its bond to Cl, of 2.55 Å, shortens by 0.03 Å.", "Formation energy, not settled: 0.51 eV with the Fermi level in mid-gap (−1.35 eV at the valence-band top and 1.36 eV at the conduction-band bottom), under the conditions of growth that favour the defect most, with chemical potentials, counted from the elements at 0 K, of −2.80 eV for Cl and −2.95 eV for O, in equilibrium with solid La₂O₃ from the Materials Project, solid La₂MoO₆ from the Materials Project, solid LaOCl from the Materials Project and solid La₄Mo₂O₁₁ from the Materials Project. Where the energy is below zero, the defect would form until it had moved the Fermi level. These energies put the crystal 8 meV per atom above its competing phases of other formulas, which is within the functional's error, so it is taken as level with them, which narrows the chemical potentials' range or fixes them.", "At a charge of 0 the defect can capture a hole from the valence-band top, which frees 2.71 eV. Its luminescence isn't settled, since its levels aren't, so these numbers are only for information. The atoms then move, by 1.9 amu^½ Å in mass-weighted distance, and give 0.83 eV to phonons, so the emission peaks at 1.87 eV. Of that relaxation, 0.32 eV is the correction for the cell's size, mostly for the ions' polarisation beyond it. The motion and its forces are only those within the cell. By the forces that set off that motion, the phonons' mean energy is 68 meV, and so the Huang–Rhys factor is 12. That makes the band 0.56 eV wide at half its height in the cold, and 0.60 eV at 300 K. The two states' parabolas cross 1.1 eV up, which is the classical barrier to capture without light. Any error in HSE06's gap passes into these energies.", "At a charge of −1 at least one starting structure didn't settle, or rearranged the whole cell, and is left out. At a charge of −1 the extra electrons spread widely from each of the search's usual starting structures that settled in PBEsol, whose conduction band lies too low. A DX centre isn't ruled out."]}, "run_times": {"this_property": ["Our DFT code, r²SCAN single point (19 atoms, 54 k-points): 9 s on 4 vCPUs (Intel Xeon 6975P-C).", "Our DFT code, HSE06 single point with band energies (19 atoms, 54 k-points, bands at 2 k-points): 2.5 min on 16 vCPUs (AMD EPYC).", "Our DFT code, r²SCAN single point with band energies (19 atoms, 81 k-points, bands at 4 k-points): 19 s on 4 vCPUs (Intel Xeon Platinum 8488C).", "Our DFT code, r²SCAN DFPT Γ-point phonons, permittivity and Born charges with their ground state (19 atoms, 54 k-points, further k-points of its own for the field's response): 2.0 min on 4 vCPUs (Intel Xeon 6975P-C).", "pydefect, finite-size charge corrections, 11 runs: 3 s each on 4 vCPUs (AMD EPYC), summing to 33 s.", "Its runs, timed or not, include those on the perfect crystal, and any on an element, but not those behind its hull of competing phases."]}}